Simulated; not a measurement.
{"formula": "Sc2ZnSi2", "space_group": "C2/m", "property": "electric field gradients and quadrupole couplings", "method": {"name": "r²SCAN", "program": "dft", "known_error": "In our tests on 74 crystals, 83 quadrupole couplings of various elements lay typically 10% from the measured ones, and within 25% four times in five, though small ones can be far off."}, "notes": ["The gradients are for atoms at rest. Vzz is the tensor's principal value of largest size. A coupling is the size of eQVzz/h, for the isotope's tabulated quadrupole moment Q (Stone, IAEA, INDC(NDS)-0833, 2021). A site's number counts its element's sites in the structure's order."], "caution": "Some of these results are doubtful; see the notes after them.", "values": {"sites": {"Sc1": {"Vzz_1e21_V_per_m2": -1.65, "asymmetry": 0.93, "Vzz_axis": "along c", "isotope": "45Sc", "quadrupole_coupling_size_MHz": 8.78, "highest_NQR_line_MHz": 1.7}, "Sc2": {"Vzz_1e21_V_per_m2": -0.8, "asymmetry": 0.57, "Vzz_axis": "at 50° to its shortest bond (to Si)", "isotope": "45Sc", "quadrupole_coupling_size_MHz": 4.24, "highest_NQR_line_MHz": 0.878}, "Zn": {"Vzz_1e21_V_per_m2": 2.1, "asymmetry": 0.68, "isotope": "67Zn", "quadrupole_coupling_size_MHz": 6.2, "highest_NQR_line_MHz": 1.73}, "Si1": {"Vzz_1e21_V_per_m2": 2.82, "asymmetry": 0.13}, "Si2": {"Vzz_1e21_V_per_m2": -2.71, "asymmetry": 0.5}}}, "structure": {"cell": {"a": 10.073, "b": 4.006, "c": 9.531, "beta": 116.96}, "sites": [["Sc", "4i", 0.0039, 0, 0.1784], ["Sc", "4i", 0.1853, 0, 0.602], ["Zn", "4i", 0.2873, 0, 0.1568], ["Si", "4i", 0.3649, 0, 0.9314], ["Si", "4i", 0.4669, 0, 0.6062]], "relaxed_in": "r²SCAN", "starting_structure": "a calculated one, made by putting other elements into a structure from the Materials Project or the Crystallography Open Database and relaxing it with the learned potential PET-OMat"}, "ground_state": {"method": "r²SCAN", "program": "dft", "energy_above_hull_meV_per_atom": 40, "magnetic_order": "none"}, "notes_on_the_results": {"notes": ["At Zn, Si1 and Si2, a coarser mesh of k-points may change the gradient by up to a quarter, or by 0.04 × 10²¹ V/m² where it is small.", "Where the asymmetry is near 1, Vzz's sign and axis say little.", "The remaining notes are on the crystal's structure and ground state.", "Another structure of this formula, one from OQMD in space group P4/mbm, lies 35 meV per atom below the crystal."]}, "run_times": {"this_property": ["r²SCAN single point with electric field gradients, 2 runs (10 atoms): 16 s (1,200 k-points) and 27 s (2,240 k-points) on 16 vCPUs (AMD EPYC)."]}}